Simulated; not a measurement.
{"formula": "Li4Y3AsS8", "space_group": "R-3m", "property": "Bader charges", "method": {"name": "r²SCAN, with Bader's analysis of the density", "program": "our DFT code", "known_error": "In our tests on over 100 crystals, our DFT code's and VASP's mean charges of an element differed by 0.01 e in the median, and by about 0.3 e at most, in perchlorates, where our DFT code's match a calculation with all the electrons."}, "notes": ["Sites are numbered by element in the order of the structure's list, and are given only where an element's atoms differ by 0.05 e or more.", "A Bader charge is not an oxidation state: in a salt it's usually smaller, and in an alloy it also counts how the atoms share the space.", "Our own script averages the atoms' charges, and gives any maximum of the density on a bond between two like atoms of a non-metal or metalloid to those atoms.", "The remaining notes are on the crystal's structure and ground state.", "The gap in r²SCAN is typically 20 to 30% too narrow, by our tests."], "structure": {"cell": {"a": 7.716, "c": 18.445}, "sites": [["Li", "3a", 0, 0, 0], ["Li", "9e", 0.5, 0, 0], ["Y", "9d", 0.5, 0, 0.5], ["As", "3b", 0, 0, 0.5], ["S", "6c", 0, 0, 0.2504], ["S", "18h", 0.1604, 0.8396, 0.582]], "relaxed_in": "r²SCAN", "starting_structure": "a calculated one from the Alexandria database"}, "values": {"mean_charges_e": {"Li": 0.91, "Y": 2.01, "As": 0.96, "S": -1.33}, "charges_of_unlike_sites_e": {"S1": -1.46, "S2": -1.29}, "mean_basin_volumes_Å3": {"Li": 3.9, "Y": 14.0, "As": 15.8, "S": 30.4}}, "ground_state": {"method": "r²SCAN", "program": "our DFT code", "energy_above_hull_meV_per_atom": 39, "magnetic_order": "none"}, "run_times": {"this_property": ["Our DFT code, r²SCAN single point with Bader charges (16 atoms, 5×5×5 k-mesh): 33 s on 4 vCPUs (Intel Xeon)."]}}